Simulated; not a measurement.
{"formula": "AgC12N2H8Cl", "space_group": "C2", "property": "a calculation that gave no result", "of": {"calculation": "a switching path"}, "method": {"name": "a switching path, for the crystal as relaxed in r²SCAN+rVV10", "program": "The DFT code for the ground state"}, "notes": ["The remaining notes are on the crystal's structure and ground state.", "r²SCAN+rVV10 puts Cu's and Ag's filled d levels too high, so such a compound's gap is typically 0.6 to 1.1 eV too narrow, and can close."], "structure": {"cell": {"a": 12.136, "b": 10.078, "c": 4.309, "beta": 108.64}, "sites": [["Ag", "2a", 0, 0.0021, 0], ["C", "4c", 0.0444, 0.4481, 0.9359], ["C", "4c", 0.0478, 0.6923, 0.9346], ["C", "4c", 0.093, 0.5696, 0.8697], ["C", "4c", 0.1775, 0.8098, 0.7527], ["C", "4c", 0.1861, 0.5736, 0.7424], ["C", "4c", 0.2284, 0.6941, 0.6807], ["N", "4c", 0.0918, 0.8095, 0.8802], ["H", "4c", 0.0784, 0.355, 0.8783], ["H", "4c", 0.2078, 0.9071, 0.7074], ["H", "4c", 0.1999, 0.1998, 0.4181], ["H", "4c", 0.2235, 0.4812, 0.6939], ["Cl", "2b", 0, 0.1342, 0.5]], "relaxed_in": "r²SCAN+rVV10", "starting_structure": "a measured one from the Crystallography Open Database"}, "ground_state": {"method": "r²SCAN+rVV10", "program": "dft", "energy_above_hull_meV_per_atom": 221, "magnetic_order": "none"}, "notes_on_the_results": {"notes": ["The polarisation would be the change from a reference, a non-polar structure halfway to the reversed crystal, and each one that DFT was given couldn't be relaxed, or changed too far as it relaxed. The search found only far references, which take a large shear, or a shift of over 1.2 Å for some atom or 0.56 Å as a root mean square. A real crystal may well not switch by so long a route.", "The remaining notes are on the crystal's structure and ground state.", "Its volume ends 6% smaller than in the measured structure from which it began. The calculation leaves out thermal and zero-point expansion."]}, "run_times": {"this_calculation": ["r²SCAN+rVV10 relaxation, 3 runs (24 atoms): from 20 s (360 k-points, 3 steps) to 59 s (144 k-points, 8 steps) on 16 vCPUs, summing to 1.9 min."]}}